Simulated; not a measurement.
{"formula": "Rb3OI", "space_group": "P6_3/mmc", "property": "band gap", "method": {"name": "HSE06, without phonons or spin–orbit coupling, but for the values that name the coupling", "program": "dft", "known_error": "In our tests on 150 semiconductors to which it gave 1 to 4 eV, HSE06 missed the measured gap by 0.3 eV on average, and was up to about 1 eV too narrow in ionic ones."}, "notes": ["The change that spin–orbit coupling makes to the gap is from HSE06 made self-consistent with it."], "structure": {"cell": {"a": 7.791, "c": 19.531}, "sites": [["Rb", "6h", 0.4833, 0.9666, 0.25], ["Rb", "12k", 0.166, 0.332, 0.0812], ["O", "2a", 0, 0, 0], ["O", "4f", "1/3", "2/3", 0.1599], ["I", "2b", 0, 0, 0.25], ["I", "4f", "1/3", "2/3", 0.5854]], "relaxed_in": "r²SCAN+rVV10", "starting_structure": "a calculated one from the Materials Project"}, "values": {"band_gap_eV": 1.87, "gap_type": "direct", "valence_top_at": "Γ", "conduction_bottom_at": "Γ", "least_direct_gap_eV": 1.87, "band_gap_with_spin_orbit_eV": 1.87, "least_direct_gap_with_spin_orbit_eV": 1.87}, "ground_state": {"method": "r²SCAN+rVV10", "program": "dft", "energy_above_hull_meV_per_atom": 0, "band_gap_eV": 1.08, "band_gap_with_spin_orbit_eV": 1.08, "magnetic_order": "none"}, "run_times": {"this_property": ["HSE06 single point with band energies (30 atoms, 9 k-points, bands at 4 k-points): 33 s on 32 vCPUs (AMD EPYC).", "HSE06 single point (30 atoms, 9 k-points): 17 s on 32 vCPUs (AMD EPYC).", "HSE06+SOC single point (30 atoms, 9 k-points): 83 s on 32 vCPUs (AMD EPYC).", "Together these used 71 vCPU-minutes."]}}